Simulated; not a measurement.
{"formula": "Mg2Zr2Zn15", "space_group": "R-3m", "property": "relaxed structure and formation energy", "method": {"name": "r²SCAN", "program": "dft", "known_error": "On alloys and other crystals with few anions or none in our tests, it missed measured formation enthalpies by 0.05 eV per atom and volumes by 1.5% on average. Its competing phases and elements may have used any of our builds. Put on one zero, their energies agreed within 0.13 meV per atom in nine of ten, but about one magnetic run in fifty ended in another state."}, "notes": ["A learned potential took the relaxation's first steps, and DFT finished it. No distortion of lower symmetry was looked for, except any that an order of spins or orbitals brings, so the crystal may be unstable against one.", "The hull is built from a list of measured and predicted phases of these elements, in the same method. Most of those were relaxed by a learned potential and then loosely by DFT, which in a few left the potential's cell as it was.", "In our tests the cohesive energies of 22 transition metals missed by 0.4 eV per atom on average, and a compound carries its elements' errors in proportion.", "The states at the Fermi level are averaged over about 0.1 eV.", "A label such as Zn1 counts that element's sites, in the structure's order.", "The formation energy is relative to hcp Mg, ω-Zr (lower in r²SCAN than its usual form) and hcp Zn.", "Our list of phases has no other structure of this formula, so none was compared."], "structure": {"cell": {"a": 8.827, "c": 12.873}, "sites": [["Mg", "6c", 0, 0, 0.1061], ["Zr", "6c", 0, 0, 0.3444], ["Zn", "9d", 0.5, 0, 0.5], ["Zn", "18f", 0.3014, 0, 0], ["Zn", "18h", 0.1595, 0.8405, 0.4828]], "relaxed_in": "r²SCAN", "before_relaxation": {"source": "a calculated one from the Alexandria database", "space_group": "R-3m", "cell": {"a": 8.943, "c": 13.037}, "sites": [["Mg", "6c", 0, 0, 0.1066], ["Zr", "6c", 0, 0, 0.3457], ["Zn", "9d", 0.5, 0, 0.5], ["Zn", "18f", 0.3013, 0, 0], ["Zn", "18h", 0.1591, 0.8409, 0.4817]]}}, "values": {"formation_energy_eV_per_atom": -0.17, "energy_above_hull_meV_per_atom": 48, "cohesive_energy_eV_per_atom": 2.11, "band_gap_eV": 0.0, "states_at_fermi_level_per_eV_per_atom": 0.22, "unenhanced_sommerfeld_coefficient_mJ_per_K2_per_mol_of_atoms": 0.53, "density_g_per_cm3": 6.95, "volume_Å3_per_atom": 15.24, "magnetic_order": "none", "dimensions_of_bonding": 3, "is_polar": false, "nearest_neighbours_Å": {"Zn–Zn": 2.48, "Mg–Zn": 2.66, "Zr–Zn": 3.02}, "neighbours": {"Mg": "12 Zn (3 at 2.66, 3 at 2.84 and 6 at 2.99 Å), 1 Mg at 2.73 Å and 1 Zr at 3.07 Å", "Zr": "18 Zn at 3.02 to 3.42 Å and 1 Mg at 3.07 Å", "Zn1": "8 Zn (4 at 2.54 and 4 at 2.61 Å), 2 Mg at 2.66 Å and 2 Zr at 3.42 Å [icosahedron]", "Zn2": "8 Zn at 2.54 to 2.74 Å, 2 Mg at 2.99 Å and 2 Zr at 3.10 Å", "Zn3": "8 Zn at 2.48 to 2.74 Å, 1 Mg at 2.84 Å and 3 Zr (1 at 3.02, 1 at 3.30 and 1 at 3.37 Å)"}, "lowest_mixture_of_other_formulas": [{"formula": "Zr5Zn39", "space_group": "C2/m", "share_of_atoms": 0.559, "formation_energy_eV_per_atom": -0.203, "structure_is_from": "the Materials Project"}, {"formula": "MgZrZn4", "space_group": "P6/mmm", "share_of_atoms": 0.251, "formation_energy_eV_per_atom": -0.294, "structure_is_by_analogy": true}, {"formula": "MgZn2", "space_group": "P6_3/mmc", "share_of_atoms": 0.191, "formation_energy_eV_per_atom": -0.165, "structure_is_from": "the Materials Project"}], "energy_above_that_mixture_meV_per_atom": 48}, "notes_on_the_results": {"notes": ["No lower state came from starting with parallel or opposed spins.", "Its electrons could fill whole bands, but these overlap the next by at least 0.97 eV."]}, "run_times": {"relaxation_and_ground_state": ["The learned potential PET-MAD, first guess at the structure, which DFT may not use (19 atoms): 18 s on 4 vCPUs (AMD EPYC).", "r²SCAN single point, 3 runs (19 atoms): from 24 s (112 k-points, light settings) to 32 s (32 k-points, spin-polarised) on 4 vCPUs (Intel Xeon), summing to 82 s.", "r²SCAN single point, 9 runs: from 6 s (19 atoms, 112 k-points, spin-polarised, light settings) to 36 s (38 atoms, 64 k-points, spin-polarised, light settings) on 16 vCPUs, summing to 2.3 min.", "r²SCAN relaxation (19 atoms, 175 k-points, 5 steps): 20 s on 16 vCPUs (Intel Xeon).", "r²SCAN single point with band energies (19 atoms, 175 k-points, bands at 98 k-points): 28 s on 16 vCPUs (Intel Xeon).", "Together these used 57 vCPU-minutes."]}}